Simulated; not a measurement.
{"formula": "MgPd5Pt6", "space_group": "Immm", "property": "plasma frequency and Fermi velocity", "method": {"name": "r²SCAN", "program": "The DFT code and BoltzTraP2 26.3.1", "known_error": "In our tests on 28 metals, its plasma frequencies missed the measured ones by 13% in the median and were mostly too high, most of all in the magnets Fe and FeSn, at 1.7 and 2.6 times the measured."}, "notes": ["The sums over the Fermi surface are at 300 K, without spin–orbit coupling. The plasma frequency is Drude's, unscreened. All electrons are taken to have one mean free path λ, which isn't calculated. Correlations that make electrons heavier are left out."], "caution": "Some of these results are doubtful; see the notes after them.", "structure": {"cell": {"a": 3.897, "b": 7.937, "c": 11.71}, "sites": [["Mg", "2a", 0, 0, 0], ["Pd", "2d", 0.5, 0, 0.5], ["Pd", "4i", 0, 0, 0.3336], ["Pd", "4j", 0.5, 0, 0.1627], ["Pt", "4h", 0, 0.2502, 0.5], ["Pt", "8l", 0, 0.2498, 0.1663]], "relaxed_in": "r²SCAN", "starting_structure": "a calculated one from the Alexandria database"}, "values": {"plasma_frequency_eV": 4.39, "rms_fermi_velocity_1e5_m_per_s": 2.75, "resistivity_times_mean_free_path_1e-16_ohm_m2": 8.65, "lowest_plasma_frequency_eV": 4.1, "highest_plasma_frequency_eV": 4.7, "resistivity_times_mean_free_path_along_best_axis_1e-16_ohm_m2": 7.57, "resistivity_times_mean_free_path_along_worst_axis_1e-16_ohm_m2": 9.68}, "ground_state": {"method": "r²SCAN", "program": "dft", "energy_above_hull_meV_per_atom": 22, "magnetic_order": "none"}, "notes_on_the_results": {"notes": ["The plasma frequency is 4.70 eV along a, 4.35 along c and 4.10 along b, with a root mean square of 4.39. On their own k-mesh, these sums have 1.48 states per eV and atom at the Fermi level.", "The resistivity times λ is 7.57 × 10⁻¹⁶ Ω m² along a, 8.97 along c and 9.68 along b, with a harmonic mean of 8.65.", "These figures aren't quite converged: between the two densest k-meshes that were used, the lowest, the middle and the highest plasma frequency differ by 0.11, 0.19 and 0.20 eV, and their root mean square by 4%.", "A check of the slopes at some points suggests that the interpolation makes the plasma frequency about 4% too low."]}, "run_times": {"this_property": ["r²SCAN single point with band energies, 29 runs (12 atoms, 288 k-points): from 13 s (bands at 76 k-points) to 57 s (bands at 800 k-points) on 16 vCPUs (AMD EPYC), summing to 20 min.", "BoltzTraP2, band interpolation and Boltzmann transport, 4 runs (12 atoms, 11 bands): from 6 s (76 irreducible k-points) to 17 s (1,319 irreducible k-points) on 4 vCPUs (AMD EPYC), summing to 38 s.", "BoltzTraP2, band interpolation and Boltzmann transport, 2 runs (12 atoms, 11 bands): 47 s (3,789 irreducible k-points) and 7.0 min (11,197 irreducible k-points) on 32 vCPUs (Intel Xeon).", "Together these used 9.5 vCPU-hours."]}}